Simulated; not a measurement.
{"material": "ErZn₁₂ on 6H-SiC(0001)", "family": "contacts to silicon carbide", "design": {"semiconductor": "6H-SiC", "face": "(0001)", "contact": "ErZn12"}, "name": "ErZn₁₂ on 6H-SiC(0001)", "semiconductor": "6H-SiC", "semiconductor_face": "(0001)", "contact": "ErZn12", "contact_structure": "relaxed from COD 1524775", "contact_space_group": "I4/mmm", "spin": "none, so any magnetic order is left out", "terminating_element": null, "segregated_element": null, "method": "Periodic cells of alternating semiconductor and contact, each with two interfaces and its own orientation of the contact, which takes the strain. The learned potential PET-MAD chose each cell's endings and arrangement. Our DFT code then relaxed all but the semiconductor's middle in r²SCAN (PAW, 480 eV). A barrier joins r²SCAN's Fermi level to the bulk's HSE06 band edges through the electrostatic potential in that middle, with spin–orbit coupling in the valence edge. It is the named face's, and the interface energy is the mean of that face's and the opposite one's. The interface energy is against the bulk semiconductor and the strained contact, whose strain energy is the learned potential's, at the chemical potentials given, which are in the middle of any range that is left free, and against the pure element for any added atoms. That with no reservoir has each cell at the potentials that favour it least, of those that the two crystals allow. A relaxation has settled once its forces are under 0.12 eV/Å and the next step promises under 0.03 eV, or once they are under 0.35 eV/Å and two steps have gained under 0.03 eV.", "check_against_measurements": {"summary": "This method failed its comparison with measurements on such contacts. Against 8 published barriers of cleanly laid or reacted contacts on bare 6H-SiC, it was 0.39 eV off (root mean square), and 0.18 eV too high on average. Seven more, on oxygen-covered 3C-SiC, were 0.71 eV too low. Over all 15, the difference between two contacts was 0.51 eV off, which is worse than the 0.41 eV of predicting none, and had the right sign in only 12 of 23 pairs that differ by 0.2 eV or more. Most compounds, and interface energies, are unchecked. The calculated gaps are 0.11 to 0.14 eV under the measured ones in Hara's thesis (Kyoto University). So these values are this method's, and aren't known to be a real contact's.", "properties": {}}, "known_limit": "Where our DFT code holds a lanthanide's 4f shell in the core, it uses pslibrary's PAW files with an added f projector. That projector was set by agreement with VASP, so a repeat in VASP isn't wholly independent.", "notes": ["on this polar face the barrier is rough, as the potential's slope in the semiconductor's middle is followed in a straight line to the face", "the 4f electrons of Er are held in the core, as for a trivalent atom", "every interface is clean and at 0 K; the search lets the outer 3 to 4 Å of each crystal mix, which for a reactive metal can take up most or all of the contact, as that may be only 11 Å thick", "the search is short and can miss the lowest arrangement, and the barriers have no image lowering or band bending", "the k-mesh is shifted to leave out the zone's centre, so states at a band's very edge aren't sampled; a negative barrier means that the Fermi level lies in the band, and its size is rough", "VASP supplied the band edges' small steps from the k-mesh to the true extrema, and the spin–orbit shift", "the learned potential was given Y in place of Er", "the search could add or remove outer atoms, so the element that meets the contact needn't be the one that usually ends this face"], "electron_barrier_eV": 1.21, "hole_barrier_eV": 1.7, "hse06_band_gap_eV": 2.91, "interface_energy_J_per_m2": 1.93, "interface_energy_with_no_reservoir_J_per_m2": 2.14, "values_are": "means over the cells", "cells_without_a_result": 0, "barrier_standard_error_eV": 0.19, "barrier_standard_error_is": "from the 0.27 eV by which such a contact's cells usually scatter", "chemical_potentials_against_the_elements_eV": {"Si": -0.36, "C": -0.36, "Er": -1.35, "Zn": -0.11}, "cells": [{"contact_face": "(110)", "contact_strains_percent": [4.0, -0.1], "area_angstrom2": 65.6, "formula": "C72Er6Si72Zn54", "electron_barrier_eV": 1.19, "hole_barrier_eV": 1.72, "interface_energy_J_per_m2": 1.87, "rough_electron_barrier_at_the_opposite_face_eV": 2.26, "k_mesh": [6, 2, 1], "largest_force_eV_per_angstrom": 0.061, "relaxation_settled": true, "thickest_mixed_layer_angstrom": 0.0, "contact_atoms": 60, "contact_atoms_over_3.6_angstrom_from_the_semiconductors": 46, "structure_from_the_learned_potential": {"lattice_angstrom": [[0.0, 5.329, 0.0], [-12.307, 0.0, 0.0], [4.662, -2.054, 37.626]], "species": ["Zn", "Zn", "Zn", "Zn", "Zn", "Zn", "Zn", "Zn", "Zn", "Zn", "Zn", "Zn", "Zn", "Zn", "Zn", "Zn", "Er", "Er", "C", "C", "C", "C", "C", "C", "C", "C", "Si", "Si", "Si", "Si", "Si", "Si", "Si", "Si", "C", "C", "C", "C", "C", "C", "C", "C", "Si", "Si", "Si", "Si", "Si", "Si", "Si", "Si", "C", "C", "C", "C", "C", "C", "C", "C", "Si", "Si", "Si", "Si", "Si", "Si", "Si", "Si", "C", "C", "C", "C", "C", "C", "C", "C", "Si", "Si", "Si", "Si", "Si", "Si", "Si", "Si", "C", "C", "C", "C", "C", "C", "C", "C", "Si", "Si", "Si", "Si", "Si", "Si", "Si", "Si", "C", "C", "C", "C", "C", "C", "C", "C", "Si", "Si", "Si", "Si", "Si", "Si", "Si", "Si", "C", "C", "C", "C", "C", "C", "C", "C", "Si", "Si", "Si", "Si", "Si", "Si", "Si", "Si", "C", "C", "C", "C", "C", "C", "C", "C", "Si", "Si", "Si", "Si", "Si", "Si", "Si", "Si", "C", "C", "C", "C", "C", "C", "C", "C", "Si", "Si", "Si", "Si", "Si", "Si", "Si", "Si", "Zn", "Zn", "Zn", "Zn", "Zn", "Zn", "Er", "Er", "Zn", "Zn", "Zn", "Zn", "Zn", "Zn", "Zn", "Zn", "Zn", "Zn", "Zn", "Zn", "Zn", "Zn", "Zn", "Zn", "Zn", "Zn", "Zn", "Zn", "Zn", "Zn", "Zn", "Zn", "Er", "Er", "Zn", "Zn", "Zn", "Zn", "Zn", "Zn", "Zn", "Zn"], "cartesian_positions_angstrom": [[-5.338, 3.628, -15.414], [-11.617, 0.965, -15.413], [-11.504, 3.622, -15.418], [-5.452, 0.957, -15.417], [-9.344, 2.143, -14.518], [-7.61, 4.809, -14.514], [-3.223, 5.014, -14.435], [-1.424, 2.351, -14.432], [-0.624, 4.859, -13.736], [-4.025, 2.193, -13.736], [-6.751, 2.359, -13.731], [-10.206, 5.021, -13.731], [-8.351, 0.902, -12.38], [-8.606, 3.568, -12.383], [-2.532, 3.595, -12.309], [-2.125, 0.928, -12.302], [-5.537, 5.026, -12.252], [-11.414, 2.35, -12.256], [-7.692, 0.876, -10.428], [-9.233, 3.541, -10.423], [-10.801, 0.93, -10.382], [-6.123, 3.595, -10.382], [-4.62, 0.86, -10.376], [-12.304, 3.523, -10.376], [-1.555, 0.889, -10.345], [-3.062, 3.553, -10.344], [-6.142, 1.812, -9.868], [-10.784, 4.476, -9.866], [-1.507, 4.427, -9.796], [-3.111, 1.763, -9.793], [-9.245, 1.769, -9.804], [-7.681, 4.433, -9.804], [-0.035, 1.77, -9.699], [-4.584, 4.434, -9.701], [-6.161, 1.776, -7.902], [-10.762, 4.44, -7.901], [-9.228, 1.779, -7.884], [-7.697, 4.443, -7.884], [-1.534, 4.442, -7.861], [-3.084, 1.777, -7.86], [-4.608, 4.436, -7.82], [-0.011, 1.771, -7.819], [-7.69, 2.665, -7.266], [-9.235, 0.001, -7.266], [-6.162, 0.008, -7.259], [-10.764, 2.672, -7.258], [-12.298, 5.312, -7.242], [-4.626, 2.649, -7.242], [-3.065, 0.005, -7.234], [-1.553, 2.67, -7.233], [-9.232, 0.001, -5.352], [-10.766, 2.667, -5.348], [-6.158, 5.331, -5.348], [-7.692, 2.666, -5.352], [-3.074, 5.329, -5.333], [-4.621, 2.659, -5.338], [0.003, -0.005, -5.338], [-1.544, 2.664, -5.332], [-10.765, 4.44, -4.727], [0.001, 1.776, -4.73], [-7.694, 4.441, -4.733], [-9.229, 1.776, -4.733], [-4.618, 4.44, -4.73], [-6.158, 1.775, -4.727], [-1.537, 4.44, -4.721], [-3.08, 1.776, -4.721], [-10.768, 4.441, -2.831], [0.0, 1.776, -2.831], [-7.692, 4.441, -2.831], [-9.23, 1.776, -2.831], [-4.615, 4.441, -2.831], [-6.153, 1.776, -2.831], [-1.538, 4.441, -2.831], [-3.077, 1.776, -2.831], [0.0, 3.553, -2.204], [-1.538, 0.888, -2.204], [-9.23, 3.553, -2.204], [-10.768, 0.888, -2.204], [-6.153, 3.553, -2.204], [-7.692, 0.888, -2.204], [-3.077, 3.553, -2.204], [-4.615, 0.888, -2.204], [0.0, 3.553, -0.317], [-1.538, 0.888, -0.317], [-9.23, 3.553, -0.317], [-10.768, 0.888, -0.317], [-6.153, 3.553, -0.317], [-7.692, 0.888, -0.317], [-3.077, 3.553, -0.317], [-4.615, 0.888, -0.317], [-9.23, 0.0, 0.314], [-10.768, 2.664, 0.314], [-6.153, 5.329, 0.314], [-7.692, 2.664, 0.314], [-3.077, 5.329, 0.314], [-4.615, 2.664, 0.314], [0.0, 0.0, 0.314], [-1.538, 2.664, 0.314], [-9.23, 0.0, 2.206], [-10.768, 2.664, 2.206], [-6.153, 5.329, 2.206], [-7.692, 2.664, 2.206], [-3.077, 5.329, 2.206], [-4.615, 2.664, 2.206], [0.0, 0.0, 2.206], [-1.538, 2.664, 2.206], [0.0, 3.553, 2.831], [-1.538, 0.888, 2.831], [-9.23, 3.553, 2.831], [-10.768, 0.888, 2.831], [-6.153, 3.553, 2.831], [-7.692, 0.888, 2.831], [-3.077, 3.553, 2.831], [-4.615, 0.888, 2.831], [-0.004, 3.554, 4.719], [-1.544, 0.888, 4.728], [-9.225, 3.554, 4.715], [-10.773, 0.89, 4.715], [-6.148, 3.553, 4.729], [-7.687, 0.89, 4.72], [-3.08, 3.55, 4.73], [-4.612, 0.885, 4.731], [-10.766, 4.439, 5.327], [-0.006, 1.78, 5.341], [-7.685, 4.445, 5.342], [-9.232, 1.775, 5.328], [-4.613, 4.44, 5.365], [-6.146, 1.774, 5.352], [-1.546, 4.438, 5.35], [-3.079, 1.776, 5.364], [-10.762, 4.436, 7.207], [-9.237, 1.772, 7.208], [-0.008, 1.784, 7.234], [-7.684, 4.448, 7.236], [-1.546, 4.438, 7.248], [-6.146, 1.773, 7.251], [-3.079, 1.781, 7.273], [-4.612, 4.445, 7.274], [-12.298, 5.324, 7.818], [-7.702, 2.66, 7.822], [-10.765, 2.665, 7.839], [-9.234, 5.329, 7.84], [-1.543, 2.668, 7.894], [-6.149, 5.331, 7.896], [-4.617, 2.672, 7.909], [-3.074, 0.007, 7.908], [-12.28, 5.316, 9.678], [-7.725, 2.652, 9.684], [-10.762, 2.652, 9.736], [-9.241, 5.317, 9.739], [-4.628, 2.68, 9.821], [-3.065, 0.016, 9.82], [-1.545, 2.668, 9.836], [-6.15, 5.332, 9.838], [-12.281, 1.746, 10.348], [-7.721, 4.413, 10.354], [-10.762, 4.415, 10.39], [-9.243, 1.752, 10.395], [-6.193, 1.807, 10.408], [-1.5, 4.47, 10.409], [-4.589, 4.448, 10.511], [-3.102, 1.784, 10.511], [-0.116, 0.203, 12.245], [-7.536, 2.862, 12.248], [-10.114, 4.224, 12.914], [-9.834, 1.563, 12.918], [-3.956, 4.302, 12.945], [-3.69, 1.639, 12.95], [-6.758, 0.207, 13.024], [-0.872, 2.878, 13.028], [-2.08, 0.212, 14.335], [-5.552, 2.868, 14.341], [-11.577, 0.306, 14.539], [-8.361, 2.966, 14.544], [-9.048, 0.227, 15.135], [-10.891, 2.893, 15.138], [-2.962, 3.082, 15.151], [-4.671, 0.412, 15.151], [-6.834, 4.259, 16.091], [-0.796, 1.595, 16.093], [-0.734, 4.244, 16.104], [-6.9, 1.58, 16.111], [-10.838, 0.253, 17.001], [-4.697, 2.846, 16.981], [-2.934, 0.182, 16.982], [-9.101, 2.925, 17.004], [-8.226, 0.236, 17.821], [-2.08, 2.92, 17.826], [-5.552, 0.254, 17.828], [-11.714, 2.902, 17.822], [-3.811, 4.246, 19.158], [-9.978, 1.567, 19.157], [-9.959, 4.232, 19.159], [-3.818, 1.582, 19.157], [-6.89, 2.912, 19.158], [-0.736, 0.246, 19.158], [-5.56, 0.231, 20.482], [-11.707, 2.924, 20.485], [-8.228, 0.261, 20.485], [-2.069, 2.894, 20.483], [-9.107, 2.844, 21.331], [-2.925, 0.326, 21.31], [-4.704, 2.989, 21.311], [-10.828, 0.18, 21.334]]}, "structure_relaxed_in_r2scan": {"lattice_angstrom": [[0.0, 5.329, 0.0], [-12.307, 0.0, 0.0], [4.665, -2.051, 37.624]], "species": ["Zn", "Zn", "Zn", "Zn", "Zn", "Zn", "Zn", "Zn", "Zn", "Zn", "Zn", "Zn", "Zn", "Zn", "Zn", "Zn", "Er", "Er", "C", "C", "C", "C", "C", "C", "C", "C", "Si", "Si", "Si", "Si", "Si", "Si", "Si", "Si", "C", "C", "C", "C", "C", "C", "C", "C", "Si", "Si", "Si", "Si", "Si", "Si", "Si", "Si", "C", "C", "C", "C", "C", "C", "C", "C", "Si", "Si", "Si", "Si", "Si", "Si", "Si", "Si", "C", "C", "C", "C", "C", "C", "C", "C", "Si", "Si", "Si", "Si", "Si", "Si", "Si", "Si", "C", "C", "C", "C", "C", "C", "C", "C", "Si", "Si", "Si", "Si", "Si", "Si", "Si", "Si", "C", "C", "C", "C", "C", "C", "C", "C", "Si", "Si", "Si", "Si", "Si", "Si", "Si", "Si", "C", "C", "C", "C", "C", "C", "C", "C", "Si", "Si", "Si", "Si", "Si", "Si", "Si", "Si", "C", "C", "C", "C", "C", "C", "C", "C", "Si", "Si", "Si", "Si", "Si", "Si", "Si", "Si", "C", "C", "C", "C", "C", "C", "C", "C", "Si", "Si", "Si", "Si", "Si", "Si", "Si", "Si", "Zn", "Zn", "Zn", "Zn", "Zn", "Zn", "Er", "Er", "Zn", "Zn", "Zn", "Zn", "Zn", "Zn", "Zn", "Zn", "Zn", "Zn", "Zn", "Zn", "Zn", "Zn", "Zn", "Zn", "Zn", "Zn", "Zn", "Zn", "Zn", "Zn", "Zn", "Zn", "Er", "Er", "Zn", "Zn", "Zn", "Zn", "Zn", "Zn", "Zn", "Zn"], "cartesian_positions_angstrom": [[-5.346, 3.622, -15.368], [-11.625, 0.956, -15.367], [-11.528, 3.626, -15.392], [-5.445, 0.962, -15.386], [-9.369, 2.199, -14.48], [-7.602, 4.866, -14.478], [-3.248, 4.982, -14.363], [-1.417, 2.317, -14.366], [-0.661, 4.838, -13.702], [-4.0, 2.177, -13.703], [-6.815, 2.353, -13.755], [-10.159, 5.01, -13.755], [-8.394, 0.912, -12.336], [-8.587, 3.575, -12.344], [-2.479, 3.575, -12.252], [-2.184, 0.909, -12.246], [-5.594, 5.065, -12.162], [-11.387, 2.374, -12.179], [-7.676, 0.867, -10.419], [-9.24, 3.532, -10.412], [-10.788, 0.916, -10.388], [-6.129, 3.582, -10.386], [-4.594, 0.865, -10.378], [-12.322, 3.528, -10.377], [-1.549, 0.882, -10.325], [-3.061, 3.546, -10.321], [-6.134, 1.807, -9.846], [-10.784, 4.468, -9.846], [-1.518, 4.429, -9.762], [-3.092, 1.766, -9.758], [-9.234, 1.763, -9.787], [-7.685, 4.426, -9.786], [-0.04, 1.759, -9.695], [-4.57, 4.423, -9.699], [-6.154, 1.774, -7.903], [-10.765, 4.44, -7.902], [-9.221, 1.775, -7.882], [-7.697, 4.44, -7.882], [-1.532, 4.441, -7.852], [-3.08, 1.776, -7.851], [-4.611, 4.438, -7.828], [-0.001, 1.773, -7.826], [-7.686, 2.663, -7.26], [-9.233, -0.001, -7.26], [-6.162, 0.006, -7.254], [-10.756, 2.671, -7.254], [-12.297, 5.315, -7.236], [-4.622, 2.651, -7.237], [-3.065, 0.004, -7.227], [-1.547, 2.669, -7.226], [-9.231, 0.001, -5.352], [-10.764, 2.668, -5.35], [-6.156, 5.332, -5.35], [-7.689, 2.665, -5.353], [-3.075, 5.328, -5.332], [-4.62, 2.662, -5.339], [0.006, -0.002, -5.338], [-1.538, 2.664, -5.332], [-10.763, 4.44, -4.724], [0.005, 1.777, -4.725], [-7.693, 4.441, -4.73], [-9.228, 1.777, -4.73], [-4.619, 4.441, -4.725], [-6.157, 1.776, -4.724], [-1.536, 4.441, -4.719], [-3.078, 1.776, -4.72], [-10.768, 4.441, -2.831], [0.0, 1.776, -2.831], [-7.692, 4.441, -2.831], [-9.23, 1.776, -2.831], [-4.615, 4.441, -2.831], [-6.153, 1.776, -2.831], [-1.538, 4.441, -2.831], [-3.077, 1.776, -2.831], [0.0, 3.553, -2.204], [-1.538, 0.888, -2.204], [-9.23, 3.553, -2.204], [-10.768, 0.888, -2.204], [-6.153, 3.553, -2.204], [-7.692, 0.888, -2.204], [-3.077, 3.553, -2.204], [-4.615, 0.888, -2.204], [0.0, 3.553, -0.317], [-1.538, 0.888, -0.317], [-9.23, 3.553, -0.317], [-10.768, 0.888, -0.317], [-6.153, 3.553, -0.317], [-7.692, 0.888, -0.317], [-3.077, 3.553, -0.317], [-4.615, 0.888, -0.317], [-9.23, 0.0, 0.314], [-10.768, 2.664, 0.314], [-6.153, 5.329, 0.314], [-7.692, 2.664, 0.314], [-3.077, 5.329, 0.314], [-4.615, 2.664, 0.314], [0.0, 0.0, 0.314], [-1.538, 2.664, 0.314], [-9.23, 0.0, 2.206], [-10.768, 2.664, 2.206], [-6.153, 5.329, 2.206], [-7.692, 2.664, 2.206], [-3.077, 5.329, 2.206], [-4.615, 2.664, 2.206], [0.0, 0.0, 2.206], [-1.538, 2.664, 2.206], [0.0, 3.553, 2.831], [-1.538, 0.888, 2.831], [-9.23, 3.553, 2.831], [-10.768, 0.888, 2.831], [-6.153, 3.553, 2.831], [-7.692, 0.888, 2.831], [-3.077, 3.553, 2.831], [-4.615, 0.888, 2.831], [-0.002, 3.554, 4.72], [-1.543, 0.887, 4.728], [-9.223, 3.552, 4.717], [-10.772, 0.887, 4.717], [-6.147, 3.551, 4.728], [-7.687, 0.89, 4.721], [-3.078, 3.549, 4.73], [-4.611, 0.884, 4.73], [-10.763, 4.437, 5.332], [-0.006, 1.779, 5.339], [-7.683, 4.444, 5.34], [-9.232, 1.772, 5.331], [-4.611, 4.439, 5.363], [-6.146, 1.774, 5.35], [-1.543, 4.438, 5.35], [-3.078, 1.774, 5.363], [-10.757, 4.43, 7.215], [-9.236, 1.765, 7.214], [-0.008, 1.778, 7.231], [-7.678, 4.443, 7.232], [-1.541, 4.436, 7.246], [-6.146, 1.772, 7.247], [-3.081, 1.776, 7.271], [-4.605, 4.441, 7.271], [-12.292, 5.321, 7.822], [-7.701, 2.657, 7.823], [-10.769, 2.655, 7.847], [-9.224, 5.32, 7.848], [-1.544, 2.664, 7.885], [-6.142, 5.329, 7.886], [-4.619, 2.667, 7.91], [-3.066, 0.003, 7.91], [-12.265, 5.305, 9.688], [-7.725, 2.64, 9.689], [-10.772, 2.639, 9.747], [-9.217, 5.303, 9.748], [-4.632, 2.668, 9.827], [-3.049, 0.003, 9.828], [-1.548, 2.657, 9.818], [-6.134, 5.322, 9.82], [-12.299, 1.738, 10.363], [-7.69, 4.403, 10.364], [-10.742, 4.403, 10.392], [-9.248, 1.739, 10.394], [-6.197, 1.789, 10.414], [-1.484, 4.451, 10.416], [-4.583, 4.441, 10.501], [-3.098, 1.777, 10.501], [-0.182, 0.202, 12.272], [-7.483, 2.866, 12.273], [-10.207, 4.245, 12.879], [-9.756, 1.581, 12.88], [-3.97, 4.336, 12.925], [-3.686, 1.673, 12.927], [-6.759, 0.218, 13.043], [-0.891, 2.885, 13.047], [-2.132, 0.245, 14.352], [-5.518, 2.906, 14.354], [-11.573, 0.315, 14.542], [-8.382, 2.975, 14.545], [-9.044, 0.251, 15.101], [-10.91, 2.918, 15.104], [-2.957, 3.02, 15.15], [-4.691, 0.352, 15.15], [-6.875, 4.266, 16.104], [-0.771, 1.601, 16.107], [-0.771, 4.262, 16.121], [-6.874, 1.598, 16.124], [-10.85, 0.224, 17.006], [-4.704, 2.898, 16.998], [-2.939, 0.231, 16.997], [-9.1, 2.888, 17.007], [-8.227, 0.263, 17.835], [-2.078, 2.911, 17.843], [-5.564, 0.246, 17.842], [-11.722, 2.928, 17.835], [-3.821, 4.251, 19.167], [-9.981, 1.575, 19.172], [-9.967, 4.239, 19.171], [-3.821, 1.587, 19.167], [-6.904, 2.914, 19.196], [-0.737, 0.25, 19.196], [-5.57, 0.241, 20.504], [-11.712, 2.917, 20.519], [-8.235, 0.25, 20.518], [-2.07, 2.906, 20.505], [-9.113, 2.876, 21.355], [-2.935, 0.318, 21.314], [-4.706, 2.984, 21.315], [-10.834, 0.21, 21.354]]}}, {"contact_face": "(100)", "contact_strains_percent": [5.9, 4.0], "area_angstrom2": 49.2, "formula": "C54Er3Si54Zn45", "electron_barrier_eV": 1.24, "hole_barrier_eV": 1.67, "interface_energy_J_per_m2": 1.99, "rough_electron_barrier_at_the_opposite_face_eV": 2.69, "k_mesh": [6, 4, 1], "largest_force_eV_per_angstrom": 0.061, "relaxation_settled": true, "thickest_mixed_layer_angstrom": 0.0, "contact_atoms": 48, "contact_atoms_over_3.6_angstrom_from_the_semiconductors": 35, "structure_from_the_learned_potential": {"lattice_angstrom": [[0.0, 5.329, 0.0], [-9.23, 0.0, 0.0], [-3.066, -2.275, 38.462]], "species": ["Er", "Zn", "Zn", "Zn", "Zn", "Zn", "Zn", "Zn", "Zn", "Zn", "Zn", "Zn", "Zn", "C", "C", "C", "C", "C", "C", "Si", "Si", "Si", "Si", "Si", "Si", "C", "C", "C", "C", "C", "C", "Si", "Si", "Si", "Si", "Si", "Si", "C", "C", "C", "C", "C", "C", "Si", "Si", "Si", "Si", "Si", "Si", "C", "C", "C", "C", "C", "C", "Si", "Si", "Si", "Si", "Si", "Si", "C", "C", "C", "C", "C", "C", "Si", "Si", "Si", "Si", "Si", "Si", "C", "C", "C", "C", "C", "C", "Si", "Si", "Si", "Si", "Si", "Si", "C", "C", "C", "C", "C", "C", "Si", "Si", "Si", "Si", "Si", "Si", "C", "C", "C", "C", "C", "C", "Si", "Si", "Si", "Si", "Si", "Si", "C", "C", "C", "C", "C", "C", "Si", "Si", "Si", "Si", "Si", "Si", "Zn", "Zn", "Zn", "Zn", "Zn", "Zn", "Zn", "Zn", "Zn", "Zn", "Zn", "Zn", "Zn", "Er", "Zn", "Zn", "Zn", "Zn", "Zn", "Zn", "Zn", "Zn", "Zn", "Zn", "Zn", "Zn", "Er", "Zn", "Zn", "Zn", "Zn", "Zn", "Zn", "Zn", "Zn"], "cartesian_positions_angstrom": [[-9.229, 1.39, -14.891], [-3.266, 2.462, -14.454], [-5.948, 2.464, -14.451], [-1.266, 4.026, -14.37], [-7.964, 4.021, -14.373], [-5.922, -0.005, -14.217], [-3.312, -0.005, -14.22], [-1.447, 0.811, -12.378], [-7.796, 0.808, -12.372], [-4.619, 1.11, -12.348], [-9.233, 3.11, -12.321], [-3.065, 3.64, -12.292], [-6.183, 3.637, -12.29], [-1.544, 0.881, -10.369], [-7.689, 0.88, -10.366], [-4.616, 0.905, -10.366], [-0.001, 3.538, -10.37], [-3.076, 3.557, -10.337], [-6.157, 3.557, -10.336], [-1.531, 4.44, -9.791], [-7.702, 4.439, -9.788], [-3.073, 1.774, -9.788], [-6.16, 1.774, -9.789], [-0.002, 1.762, -9.777], [-4.616, 4.454, -9.786], [-1.536, 4.439, -7.87], [-6.157, 1.776, -7.872], [-3.077, 1.777, -7.871], [-7.696, 4.439, -7.869], [-9.232, 1.773, -7.865], [-4.617, 4.446, -7.871], [-4.618, 2.665, -7.253], [-1.539, 2.664, -7.249], [-7.694, 2.663, -7.249], [-3.075, 0.0, -7.251], [-6.158, 0.0, -7.249], [-9.232, -0.002, -7.246], [-6.156, 5.328, -5.342], [-7.693, 2.664, -5.342], [-3.077, 5.329, -5.344], [-4.616, 2.665, -5.344], [-0.002, -0.0, -5.341], [-1.54, 2.664, -5.341], [-7.694, 4.44, -4.728], [-0.001, 1.776, -4.728], [-4.615, 4.441, -4.729], [-6.154, 1.776, -4.729], [-1.539, 4.44, -4.728], [-3.078, 1.776, -4.729], [-7.692, 4.441, -2.831], [0.0, 1.776, -2.831], [-4.615, 4.441, -2.831], [-6.153, 1.776, -2.831], [-1.538, 4.441, -2.831], [-3.077, 1.776, -2.831], [0.0, 3.553, -2.204], [-1.538, 0.888, -2.204], [-6.153, 3.553, -2.204], [-7.692, 0.888, -2.204], [-3.077, 3.553, -2.204], [-4.615, 0.888, -2.204], [0.0, 3.553, -0.317], [-1.538, 0.888, -0.317], [-6.153, 3.553, -0.317], [-7.692, 0.888, -0.317], [-3.077, 3.553, -0.317], [-4.615, 0.888, -0.317], [-6.153, 5.329, 0.314], [-7.692, 2.664, 0.314], [-3.077, 5.329, 0.314], [-4.615, 2.664, 0.314], [0.0, 0.0, 0.314], [-1.538, 2.664, 0.314], [-6.153, 5.329, 2.206], [-7.692, 2.664, 2.206], [-3.077, 5.329, 2.206], [-4.615, 2.664, 2.206], [0.0, 0.0, 2.206], [-1.538, 2.664, 2.206], [0.0, 3.553, 2.831], [-1.538, 0.888, 2.831], [-6.153, 3.553, 2.831], [-7.692, 0.888, 2.831], [-3.077, 3.553, 2.831], [-4.615, 0.888, 2.831], [-0.001, 3.554, 4.721], [-1.539, 0.889, 4.722], [-6.152, 3.554, 4.721], [-7.692, 0.89, 4.72], [-3.077, 3.552, 4.723], [-4.614, 0.889, 4.722], [-7.692, 4.442, 5.343], [-0.0, 1.777, 5.346], [-4.614, 4.442, 5.348], [-6.153, 1.777, 5.346], [-1.54, 4.442, 5.348], [-3.077, 1.775, 5.351], [-7.692, 4.444, 7.231], [-6.154, 1.778, 7.236], [-9.23, 1.778, 7.236], [-1.54, 4.442, 7.242], [-4.613, 4.443, 7.242], [-3.077, 1.775, 7.247], [-7.692, 2.671, 7.863], [-9.228, 5.329, 7.865], [-4.618, 2.668, 7.865], [-6.155, 5.329, 7.865], [-1.536, 2.667, 7.864], [-3.076, 5.327, 7.877], [-7.694, 2.673, 9.752], [-9.225, 5.327, 9.757], [-6.16, 5.328, 9.757], [-4.622, 2.668, 9.762], [-1.534, 2.668, 9.762], [-3.078, 5.322, 9.796], [-9.221, 1.774, 10.385], [-6.165, 1.775, 10.386], [-3.078, 1.799, 10.393], [-1.518, 4.439, 10.422], [-4.637, 4.439, 10.423], [-7.692, 4.442, 10.426], [-3.065, 0.514, 12.656], [-3.067, 2.999, 12.703], [-9.21, 1.75, 12.752], [-6.172, 1.748, 12.753], [-7.679, 4.454, 12.887], [-0.984, 4.425, 12.967], [-5.147, 4.426, 12.967], [-1.806, 1.786, 14.782], [-4.331, 1.788, 14.779], [-6.387, 3.175, 14.877], [-8.979, 3.174, 14.882], [-6.372, 0.367, 14.907], [-8.987, 0.369, 14.907], [-3.064, 4.46, 15.386], [-7.679, 1.792, 16.637], [-3.066, 1.804, 17.157], [-0.785, 3.146, 17.294], [-5.345, 3.146, 17.286], [-0.801, 0.482, 17.328], [-5.331, 0.482, 17.327], [-7.682, 4.488, 17.538], [-3.071, 4.46, 18.272], [-4.447, 1.881, 19.484], [-5.769, 4.448, 19.505], [-1.684, 1.872, 19.486], [-0.368, 4.45, 19.509], [-7.68, 1.829, 19.518], [-3.067, 4.335, 20.68], [-7.682, 4.504, 21.53], [-5.304, 0.474, 21.627], [-0.825, 0.476, 21.631], [-5.389, 3.127, 21.758], [-0.743, 3.128, 21.756], [-3.066, 1.806, 21.754], [-7.68, 1.788, 22.403]]}, "structure_relaxed_in_r2scan": {"lattice_angstrom": [[0.0, 5.329, 0.0], [-9.23, 0.0, 0.0], [-3.068, -2.278, 38.436]], "species": ["Er", "Zn", "Zn", "Zn", "Zn", "Zn", "Zn", "Zn", "Zn", "Zn", "Zn", "Zn", "Zn", "C", "C", "C", "C", "C", "C", "Si", "Si", "Si", "Si", "Si", "Si", "C", "C", "C", "C", "C", "C", "Si", "Si", "Si", "Si", "Si", "Si", "C", "C", "C", "C", "C", "C", "Si", "Si", "Si", "Si", "Si", "Si", "C", "C", "C", "C", "C", "C", "Si", "Si", "Si", "Si", "Si", "Si", "C", "C", "C", "C", "C", "C", "Si", "Si", "Si", "Si", "Si", "Si", "C", "C", "C", "C", "C", "C", "Si", "Si", "Si", "Si", "Si", "Si", "C", "C", "C", "C", "C", "C", "Si", "Si", "Si", "Si", "Si", "Si", "C", "C", "C", "C", "C", "C", "Si", "Si", "Si", "Si", "Si", "Si", "C", "C", "C", "C", "C", "C", "Si", "Si", "Si", "Si", "Si", "Si", "Zn", "Zn", "Zn", "Zn", "Zn", "Zn", "Zn", "Zn", "Zn", "Zn", "Zn", "Zn", "Zn", "Er", "Zn", "Zn", "Zn", "Zn", "Zn", "Zn", "Zn", "Zn", "Zn", "Zn", "Zn", "Zn", "Er", "Zn", "Zn", "Zn", "Zn", "Zn", "Zn", "Zn", "Zn"], "cartesian_positions_angstrom": [[-9.227, 1.428, -14.898], [-3.26, 2.442, -14.423], [-5.961, 2.443, -14.424], [-1.266, 4.065, -14.33], [-7.96, 4.064, -14.329], [-5.909, 0.006, -14.179], [-3.318, 0.005, -14.178], [-1.446, 0.768, -12.359], [-7.79, 0.763, -12.357], [-4.614, 1.225, -12.35], [-9.23, 3.086, -12.287], [-2.98, 3.608, -12.267], [-6.255, 3.604, -12.267], [-1.541, 0.883, -10.356], [-7.69, 0.883, -10.355], [-4.616, 0.907, -10.373], [-0.0, 3.54, -10.352], [-3.076, 3.556, -10.321], [-6.155, 3.556, -10.321], [-1.531, 4.44, -9.771], [-7.7, 4.44, -9.771], [-3.076, 1.772, -9.777], [-6.155, 1.772, -9.777], [-0.001, 1.764, -9.76], [-4.616, 4.458, -9.788], [-1.536, 4.439, -7.864], [-6.155, 1.775, -7.869], [-3.075, 1.775, -7.869], [-7.695, 4.439, -7.864], [-9.23, 1.771, -7.859], [-4.616, 4.447, -7.875], [-4.615, 2.666, -7.253], [-1.539, 2.663, -7.244], [-7.691, 2.663, -7.244], [-3.076, 0.0, -7.247], [-6.155, -0.0, -7.247], [-9.231, -0.004, -7.239], [-6.154, 5.328, -5.343], [-7.691, 2.664, -5.342], [-3.076, 5.329, -5.344], [-4.615, 2.665, -5.347], [-0.0, -0.0, -5.339], [-1.539, 2.664, -5.342], [-7.692, 4.44, -4.725], [0.0, 1.777, -4.725], [-4.615, 4.441, -4.727], [-6.153, 1.776, -4.727], [-1.539, 4.44, -4.725], [-3.077, 1.776, -4.727], [-7.692, 4.441, -2.831], [0.0, 1.776, -2.831], [-4.615, 4.441, -2.831], [-6.153, 1.776, -2.831], [-1.538, 4.441, -2.831], [-3.077, 1.776, -2.831], [0.0, 3.553, -2.204], [-1.538, 0.888, -2.204], [-6.153, 3.553, -2.204], [-7.692, 0.888, -2.204], [-3.077, 3.553, -2.204], [-4.615, 0.888, -2.204], [0.0, 3.553, -0.317], [-1.538, 0.888, -0.317], [-6.153, 3.553, -0.317], [-7.692, 0.888, -0.317], [-3.077, 3.553, -0.317], [-4.615, 0.888, -0.317], [-6.153, 5.329, 0.314], [-7.692, 2.664, 0.314], [-3.077, 5.329, 0.314], [-4.615, 2.664, 0.314], [0.0, 0.0, 0.314], [-1.538, 2.664, 0.314], [-6.153, 5.329, 2.206], [-7.692, 2.664, 2.206], [-3.077, 5.329, 2.206], [-4.615, 2.664, 2.206], [0.0, 0.0, 2.206], [-1.538, 2.664, 2.206], [0.0, 3.553, 2.831], [-1.538, 0.888, 2.831], [-6.153, 3.553, 2.831], [-7.692, 0.888, 2.831], [-3.077, 3.553, 2.831], [-4.615, 0.888, 2.831], [-0.001, 3.552, 4.725], [-1.539, 0.886, 4.726], [-6.152, 3.551, 4.725], [-7.692, 0.888, 4.723], [-3.077, 3.549, 4.728], [-4.615, 0.886, 4.726], [-7.692, 4.44, 5.343], [0.0, 1.775, 5.345], [-4.614, 4.439, 5.348], [-6.154, 1.775, 5.345], [-1.54, 4.438, 5.348], [-3.077, 1.772, 5.349], [-7.691, 4.439, 7.233], [-6.154, 1.774, 7.24], [-9.229, 1.773, 7.239], [-1.54, 4.437, 7.248], [-4.613, 4.436, 7.248], [-3.076, 1.769, 7.25], [-7.692, 2.667, 7.865], [-9.226, 5.324, 7.864], [-4.617, 2.658, 7.868], [-6.156, 5.325, 7.864], [-1.536, 2.659, 7.867], [-3.077, 5.323, 7.877], [-7.691, 2.667, 9.763], [-9.222, 5.323, 9.76], [-6.16, 5.322, 9.76], [-4.619, 2.655, 9.773], [-1.534, 2.654, 9.771], [-3.075, 5.318, 9.813], [-9.219, 1.766, 10.395], [-6.164, 1.766, 10.396], [-3.076, 1.791, 10.407], [-1.509, 4.427, 10.408], [-4.642, 4.428, 10.41], [-7.691, 4.435, 10.428], [-3.065, 0.528, 12.738], [-3.069, 2.99, 12.755], [-9.172, 1.74, 12.764], [-6.214, 1.742, 12.765], [-7.683, 4.468, 12.876], [-0.969, 4.397, 12.895], [-5.166, 4.401, 12.897], [-1.793, 1.803, 14.824], [-4.342, 1.802, 14.82], [-6.389, 3.184, 14.884], [-8.973, 3.182, 14.883], [-6.364, 0.348, 14.908], [-9.0, 0.348, 14.907], [-3.068, 4.466, 15.408], [-7.682, 1.798, 16.665], [-3.067, 1.827, 17.2], [-0.79, 3.147, 17.291], [-5.343, 3.146, 17.293], [-0.808, 0.493, 17.311], [-5.324, 0.494, 17.312], [-7.681, 4.515, 17.564], [-3.066, 4.475, 18.25], [-4.477, 1.84, 19.489], [-5.717, 4.466, 19.494], [-1.653, 1.839, 19.488], [-0.413, 4.466, 19.494], [-7.68, 1.863, 19.515], [-3.066, 4.424, 20.695], [-7.68, 4.526, 21.434], [-5.304, 0.496, 21.641], [-0.826, 0.495, 21.641], [-5.377, 3.158, 21.739], [-0.753, 3.158, 21.738], [-3.065, 1.862, 21.76], [-7.68, 1.776, 22.386]]}}], "notes_on_the_results": {"notes": ["the search could add or remove atoms at the chemical potentials given, as if from a reservoir, and the interface energy includes what that gained; had the two crystals been their only source, with pure elements left over, the same cells would give 2.14 J/m², or less if those elements reacted in turn"]}, "run_times": ["structure search with the learned potential PET-MAD, 2 runs (156 to 204 atoms): 758 to 924 s each on 16 vCPUs (AMD EPYC).", "r²SCAN relaxation in our DFT code, 2 runs (156 to 204 atoms): 382 to 444 s each on 16 vCPUs (Intel Xeon).", "r²SCAN single point in our DFT code (204 atoms): 725 s on 16 vCPUs (AMD EPYC).", "r²SCAN single point in our DFT code (156 atoms): 320 s on 16 vCPUs (Intel Xeon)."]}